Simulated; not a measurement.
{"fragment": "CH3O", "formula": "CH3O", "face": "Rh(100)", "about": "Part of a network of reactions for the thermal atomic layer deposition of Rh on itself. The slab was cut from the crystal at rev-vdW-DF2's lattice (a = 3.811 Å), and is 7.6 Å thick, with its lowest 60% of atoms held. In rev-vdW-DF2 its surface energy is 14% above that of the lowest face that was tried, (111). In rev-vdW-DF2's tests of this slab with Cl, CO and an adatom, a finer k-mesh than the energies' moved an energy of adsorption by up to 0.01 eV (0.6%), a wider cell (where the site was the same) by 0.007 eV (0.4%), and more held layers by 0.02 eV (1.1%), where the percentages are of those energies' mean size.", "method": "Plane-wave PAW DFT. rev-vdW-DF2 made the structures and vibrations, from starts that learned potentials proposed, and r²SCAN+rVV10, optB88-vdW and RPBE are single points on those structures. optB88-vdW is close kin to rev-vdW-DF2, so their agreement shows little, and RPBE has no dispersion, so it binds large fragments too weakly. A star marks what is adsorbed. Each fragment is alone in its cell on a clean face, where a film that grows is crowded and rough. Energies are electronic, with no zero-point energy unless they say so. The slab is Rh80, with its lowest 48 atoms held, in a cell of 1.16 nm² by 25 Å, with a dipole correction. Its k-mesh is 2×2 shifted for structures and 3×3 for energies, which are extrapolated from a Gaussian smearing of 0.2 eV. Each energy had a search for lower electronic states. rev-vdW-DF2's also tested for a magnet, and the other methods have spin only where it found one. Free molecules and solids were relaxed in rev-vdW-DF2 too, in cells and meshes of their own, and each method has one cutoff for them and the slab. Atoms count as bonded within 1.22 times the sum of their covalent radii plus 0.1 Å, and hollows of different stacking aren't told apart. Wavenumbers are with the slab held still, so by the reduced mass the stretch of a bond to one of its atoms is too low, by up to about half where that atom is much the lighter.", "search": "The learned potential PET-MAD relaxed 40 starts, which were made by docking it at random sites. It then tried 16 changes to the lowest. Another learned potential relaxed 96 more starts. DFT relaxed 4 of the proposed structures.", "known_errors": ["Against 9 binding energies of H, O and small molecules on Ru, Rh and Ir, derived from measurements, the mean absolute error was 0.33 eV (29% of the mean size) in rev-vdW-DF2, 0.49 (43%) in r²SCAN+rVV10, 0.33 (29%) in optB88-vdW and 0.29 (25%) in RPBE. In rev-vdW-DF2, all of them were too strong. RPBE's error is mostly that of NH₃ and two alkanes, which it binds too weakly or not at all. In rev-vdW-DF2, 7 differences between them of over 0.2 eV (0.61 on average) were 25% off, and 100% had the right sign. So rev-vdW-DF2 missed our pass mark (0.2 eV and 25%, with differences under 50% off and 85% right in sign). Trends between faces are barely tested. No measured case had a halogen, a precursor or a large ligand, or was on Mo or a compound.", "A random 75 early fragments were searched again, about three times as hard and from another seed. In rev-vdW-DF2 that found a state over 0.1 eV lower (3% of a mean formation energy) in 6 of them, by at most 0.8 eV. The larger ones among them had had about 50 to 65 starts on PET-MAD, where later ones have 112."], "first_starts_that_became_something_else_on_PET-MAD": {"CO* + 3 H*": 1, "HCO* + 2 H*": 1}, "formation_energy_eV": {"reaction": "CH4(g) + H2O(g) → CH3O* + 1.5 H2(g)", "rev-vdW-DF2": 0.66, "r²SCAN+rVV10": 0.6, "optB88-vdW": 0.57, "RPBE": 1.45, "range": "0.88 eV, 107% of their mean size (0.09 eV without RPBE)", "signs": "agree"}, "in_rev-vdW-DF2": {"bonded": "O to 2 Rh", "bonds_to_the_slab_Å": {"O5–Rh(s)": [2.06, 2.06]}, "own_bonds_Å": {"C1–H2": 1.1, "C1–H3": 1.11, "C1–H4": 1.1, "C1–O5": 1.43}, "bader_charge_e": -0.41, "bader_charges_e": {"C1": 0.47, "H2": 0.03, "H3": 0.01, "H4": 0.03, "O5": -0.94}, "work_function_eV": {"clean": 5.37, "with_it": 5.01}, "d_band_centre_of_the_bonded_atoms_when_clean_eV": -1.69, "largest_move_of_a_slab_atom_Å": 0.1, "wavenumbers_cm-1": "62 126 158 217 344 357 970 1096 1120 1389 1403 1412 2808 2947 2993", "poses_and_their_eV_above_it_on_the_structures_mesh": [["O to 2 Rh", 0.0], ["O to 4 Rh", 0.06]], "structure_Å": "C1 0.00 0.00 2.68; H2 -0.90 -0.17 3.29; H3 0.00 1.05 2.32; H4 0.90 -0.17 3.29; O5 0.00 -0.92 1.59; Rh(s) -1.40 -0.79 0.08; Rh(s) 1.40 -0.79 0.08"}, "run_times": ["a search for a fragment's poses with the learned potential PET-MAD (85 atoms): 153 s on 16 vCPUs (Intel Xeon).", "relaxations with a learned potential, and not DFT (85 atoms): 12 s on one shared H100.", "rev-vdW-DF2 relaxation of a slab, 5 runs (80 to 85 atoms): 67 to 318 s each on 16 vCPUs (AMD EPYC, Intel Xeon).", "rev-vdW-DF2 single point on a slab, with a search for lower electronic states, 4 runs (80 to 85 atoms): 36 to 824 s each on 16 vCPUs (AMD EPYC, Intel Xeon).", "r²SCAN+rVV10 single point on a slab, with a search for lower electronic states, 2 runs (80 to 85 atoms): 157 to 296 s each on 16 vCPUs (AMD EPYC).", "optB88-vdW single point on a slab, with a search for lower electronic states, 2 runs (80 to 85 atoms): 82 to 129 s each on 16 vCPUs (AMD EPYC, Intel Xeon).", "RPBE single point on a slab, with a search for lower electronic states, 2 runs (80 to 85 atoms): 71 to 153 s each on 16 vCPUs (AMD EPYC, Intel Xeon).", "rev-vdW-DF2 force constants of an adsorbate by finite differences in the DFT code (85 atoms): 726 s on 16 vCPUs (AMD EPYC)."]}